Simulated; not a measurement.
{"material": "amorphous Sc₀.₉Ta₀.₁O₁.₃₇N₀.₁₅ on monolayer WSe₂", "family": "amorphous insulators on monolayer channels", "design": {"channel": "WSe2", "host": "Sc", "guest": "Ta", "share": 0.1, "nitrogen": 0.1}, "what": "one periodic stack of amorphous Sc₀.₉Ta₀.₁O₁.₃₇N₀.₁₅ and monolayer WSe₂, with two interfaces", "formula": "Sc45Ta5W12H8N8O72Se24", "method": "A stack is periodic, with one perfect trigonal prismatic sheet of 12 formula units between the two faces of a film of the insulator. The film was melted and quenched alone by the learned potential PET-MAD, with every mass set to 25 u, and four hydrogens on each face, which extra anions balance (two H₂O in an oxide). Restraints kept it within 21 Å, the anions apart, and each hydrogen on an anion near its face. That potential, with D3's dispersion, laid the sheet on the film and set the stack's height. Then r²SCAN+rVV10 relaxed its atoms for up to about eight steps at Γ, and r²SCAN at one other k-point lined up the sheet and the film's middle by the potentials at their atoms. The insulator's edges are medians over 6 cells of the glass alone, which PET-MAD quenched and r²SCAN relaxed. They are from PBE0 with 1/ε∞ of exact exchange, in one snapshot of PET-MAD's zero-point and 300 K vibrations. The sheet is cut from the 2H crystal, as r²SCAN+rVV10 relaxes that. Its edges are the free sheet's in HSE06, each moved as spin–orbit coupling moves r²SCAN's. The code is our DFT code, but for the crystal, the spin–orbit shifts and the glass's ε∞, which are VASP's.", "check_against_measurements": {"summary": "This method failed its check, against 20 barriers for holes by photoemission on MoS₂ and WS₂ of one or more layers. A change of insulator was 1.31 eV off (root mean square), where 0.5 was allowed and predicting no change gives 1.28. The values were 1.0 eV off, and the worst, one each of TiO₂ and ZnO, 2.5 eV. Three changes of channel on silica were 0.95 eV off, against 0.57. Six conduction edges by internal photoemission were from 0.4 eV too low to 1.4 eV too high. These figures are from before hydrogen was tethered to the anions in the melt. The channel's gap, which the barrier for electrons subtracts, is unchecked, as are the density, the permittivity and the bonds.", "properties": {}}, "caveats": ["The barriers rest on the dipoles of the film's faces, which the potential and the assumed amount of hydrogen set, and the standard errors leave that out. The potential feels no long-range field, and nothing keeps a film unpolarised. So a stack's barriers are for the film's middle, between faces whose own can differ by 2 eV. An insulator that is grown on a sheet may meet it quite differently, and its screening of the sheet's gap isn't included.", "A stack has a gap if r²SCAN gives it over 0.3 eV at its one k-point. The others are averaged in, and the mean is unsound if they are the majority.", "By our own rule, a cell is partly crystallised if its cations' strongest Bragg peak is over half a perfect crystal's. Glassy ones have 0.15 to 0.4 of it, and some lie between.", "The hybrid's gaps of these glasses can miss those of real films by about 2 eV either way. Silica's is 9.9 eV against a measured 8.9 (Afanas'ev and Stesmans, 2000).", "The quick quench leaves defects in some films, such as molecules of water, or silicon with under four anions."], "this_stack": {"electron_barrier_ev": 1.665, "hole_barrier_ev": 1.415, "r2scan_gap_at_one_k_point_ev": 2.226}, "mean_of_all_stacks": {"electron_barrier_ev": 1.68, "hole_barrier_ev": 1.401, "percent_with_a_gap": 100.0}, "partly_crystallised": false, "strongest_bragg_peak_of_the_cations": 0.272, "closest_pair_across_without_hydrogen": {"atoms": "Se–O", "angstrom": 2.9}, "hydrogens_on_no_anion": 0, "oxygens_with_two_or_more_hydrogens": 0, "quench_ps": 14.7, "structure_from_learned_potential": {"lattice_angstrom": [[11.424, 0.0, 0.0], [-5.712, 9.894, 0.0], [0.0, 0.0, 22.739]], "sites_fractional": [["W", 0.1529, 0.6595, 0.0698], ["Se", 0.8189, 0.3255, 0.9977], ["Se", 0.8212, 0.325, 0.141], ["W", 0.3193, 0.9929, 0.069], ["Se", 0.9863, 0.6591, 0.9967], ["Se", 0.9864, 0.6594, 0.1431], ["W", 0.1525, 0.1584, 0.0697], ["Se", 0.8191, 0.8248, 0.9966], ["Se", 0.8193, 0.8258, 0.1433], ["W", 0.3175, 0.4907, 0.0695], ["Se", 0.9857, 0.158, 0.9964], ["Se", 0.986, 0.1588, 0.1428], ["W", 0.4868, 0.8265, 0.0691], ["Se", 0.1523, 0.493, 0.9965], ["Se", 0.1525, 0.4922, 0.1429], ["W", 0.4847, 0.3243, 0.0697], ["Se", 0.1519, 0.9918, 0.9963], ["Se", 0.153, 0.9923, 0.1427], ["W", 0.653, 0.6597, 0.0703], ["Se", 0.3188, 0.3249, 0.9964], ["Se", 0.3188, 0.3252, 0.143], ["W", 0.8192, 0.9916, 0.0696], ["Se", 0.4849, 0.6581, 0.9974], ["Se", 0.484, 0.6576, 0.1419], ["W", 0.6511, 0.1575, 0.0693], ["Se", 0.3194, 0.8255, 0.996], ["Se", 0.3215, 0.8276, 0.1418], ["W", 0.82, 0.4934, 0.07], ["Se", 0.4863, 0.1595, 0.9959], ["Se", 0.4848, 0.1577, 0.1422], ["W", 0.986, 0.8257, 0.0699], ["Se", 0.6522, 0.4928, 0.9978], ["Se", 0.6516, 0.4913, 0.1428], ["W", 0.9878, 0.3256, 0.0692], ["Se", 0.6531, 0.9923, 0.9958], ["Se", 0.6524, 0.9918, 0.1426], ["O", 0.9458, 0.3631, 0.8746], ["Sc", 0.9949, 0.8881, 0.3665], ["O", 0.529, 0.8313, 0.8415], ["O", 0.2914, 0.4003, 0.4528], ["Sc", 0.015, 0.1768, 0.5554], ["O", 0.5992, 0.7405, 0.7502], ["Sc", 0.0785, 0.2527, 0.699], ["Sc", 0.4752, 0.0734, 0.6631], ["O", 0.22, 0.7232, 0.2716], ["O", 0.4398, 0.563, 0.6736], ["Sc", 0.7891, 0.1463, 0.4653], ["Sc", 0.9998, 0.6943, 0.6339], ["Sc", 0.3151, 0.7691, 0.5575], ["Sc", 0.7406, 0.7728, 0.4443], ["O", 0.9606, 0.2454, 0.6277], ["O", 0.1734, 0.4313, 0.5543], ["Ta", 0.8814, 0.8898, 0.642], ["Sc", 0.7698, 0.1059, 0.662], ["Sc", 0.6119, 0.3416, 0.4522], ["O", 0.998, 0.2411, 0.4745], ["Sc", 0.7467, 0.2949, 0.5677], ["Sc", 0.264, 0.332, 0.8162], ["O", 0.9412, 0.4661, 0.3159], ["O", 0.9479, 0.8576, 0.449], ["O", 0.442, 0.4834, 0.7838], ["Sc", 0.3493, 0.0963, 0.3868], ["O", 0.3317, 0.7097, 0.7348], ["O", 0.0059, 0.7262, 0.3444], ["O", 0.7789, 0.5628, 0.4313], ["O", 0.6512, 0.7084, 0.527], ["O", 0.8891, 0.1618, 0.7334], ["O", 0.1689, 0.9403, 0.8092], ["Sc", 0.4432, 0.5856, 0.5011], ["Sc", 0.9026, 0.6681, 0.7739], ["Sc", 0.8294, 0.5439, 0.3438], ["O", 0.5544, 0.7525, 0.2656], ["O", 0.7817, 0.1098, 0.5542], ["Sc", 0.7075, 0.3691, 0.6991], ["O", 0.374, 0.1289, 0.5975], ["O", 0.9988, 0.0181, 0.6984], ["O", 0.2165, 0.1829, 0.7492], ["Sc", 0.4281, 0.0445, 0.5056], ["O", 0.1417, 0.1245, 0.5092], ["Ta", 0.6006, 0.0117, 0.805], ["O", 0.3977, 0.9688, 0.4213], ["Sc", 0.7094, 0.8153, 0.8229], ["O", 0.7746, 0.0117, 0.8335], ["Sc", 0.6359, 0.1686, 0.3207], ["O", 0.2952, 0.9929, 0.7088], ["O", 0.054, 0.6056, 0.4417], ["O", 0.6467, 0.2008, 0.4908], ["O", 0.6155, 0.4545, 0.6538], ["N", 0.7088, 0.9401, 0.4454], ["O", 0.3116, 0.5004, 0.87], ["N", 0.6735, 0.2072, 0.6444], ["O", 0.8808, 0.8253, 0.7956], ["Sc", 0.5912, 0.5655, 0.7181], ["Sc", 0.1231, 0.6211, 0.3506], ["Sc", 0.3336, 0.2448, 0.5405], ["Sc", 0.5383, 0.3559, 0.2941], ["O", 0.3188, 0.6543, 0.4735], ["Sc", 0.0362, 0.4564, 0.6061], ["O", 0.1145, 0.3648, 0.777], ["O", 0.1389, 0.6558, 0.6001], ["O", 0.4081, 0.6609, 0.5836], ["O", 0.783, 0.2012, 0.382], ["O", 0.3882, 0.2674, 0.8481], ["O", 0.8911, 0.4361, 0.7585], ["Sc", 0.0647, 0.9065, 0.5243], ["O", 0.7027, 0.5115, 0.7743], ["Sc", 0.3371, 0.5182, 0.3786], ["Sc", 0.9166, 0.2106, 0.8174], ["Sc", 0.2478, 0.8377, 0.768], ["N", 0.1304, 0.4386, 0.377], ["N", 0.4161, 0.2097, 0.4653], ["O", 0.445, 0.149, 0.3107], ["Sc", 0.1279, 0.203, 0.4244], ["Sc", 0.0504, 0.0055, 0.7887], ["Sc", 0.6088, 0.6554, 0.317], ["O", 0.9036, 0.9583, 0.5622], ["O", 0.5927, 0.9854, 0.7239], ["O", 0.5227, 0.2257, 0.7325], ["N", 0.8143, 0.7081, 0.662], ["O", 0.801, 0.1453, 0.278], ["Sc", 0.1096, 0.535, 0.7462], ["Sc", 0.4726, 0.845, 0.4244], ["Ta", 0.3077, 0.4566, 0.617], ["O", 0.9301, 0.6034, 0.8495], ["Sc", 0.4311, 0.8122, 0.2858], ["O", 0.4993, 0.9052, 0.5135], ["O", 0.7077, 0.4402, 0.5308], ["O", 0.7201, 0.2012, 0.8166], ["O", 0.662, 0.295, 0.2498], ["N", 0.4217, 0.452, 0.3127], ["O", 0.568, 0.9622, 0.3374], ["O", 0.6994, 0.5546, 0.2906], ["Sc", 0.5635, 0.444, 0.8446], ["O", 0.6233, 0.6418, 0.8746], ["O", 0.2376, 0.8957, 0.5234], ["O", 0.6453, 0.3443, 0.3649], ["O", 0.1995, 0.6559, 0.8224], ["O", 0.0697, 0.9073, 0.6194], ["O", 0.4412, 0.4483, 0.5607], ["Sc", 0.1244, 0.4668, 0.4684], ["Sc", 0.4072, 0.6513, 0.8039], ["N", 0.2158, 0.2592, 0.625], ["O", 0.0654, 0.1534, 0.8505], ["Sc", 0.695, 0.5768, 0.5852], ["O", 0.1661, 0.4634, 0.6718], ["Ta", 0.9025, 0.5689, 0.4908], ["Sc", 0.6691, 0.9053, 0.5442], ["O", 0.9704, 0.1246, 0.3627], ["O", 0.1655, 0.0636, 0.3802], ["O", 0.0679, 0.7002, 0.7246], ["Sc", 0.959, 0.3001, 0.3368], ["O", 0.8782, 0.4768, 0.6349], ["O", 0.4321, 0.8909, 0.6278], ["N", 0.9218, 0.6947, 0.5468], ["O", 0.7091, 0.8987, 0.6389], ["O", 0.428, 0.9947, 0.8142], ["O", 0.349, 0.7057, 0.3577], ["O", 0.6737, 0.3756, 0.8826], ["O", 0.9321, 0.4209, 0.522], ["Ta", 0.8304, 0.4136, 0.8417], ["Sc", 0.4873, 0.7743, 0.6741], ["Sc", 0.7684, 0.996, 0.3534], ["Sc", 0.2135, 0.0824, 0.6599], ["O", 0.7885, 0.8241, 0.3519], ["Sc", 0.368, 0.1325, 0.7858], ["O", 0.5409, 0.6442, 0.412], ["H", 0.1644, 0.732, 0.2421], ["H", 0.3611, 0.438, 0.2768], ["H", 0.7537, 0.3591, 0.2391], ["H", 0.7993, 0.125, 0.2368], ["H", 0.5793, 0.6477, 0.9101], ["H", 0.2428, 0.5015, 0.8941], ["H", 0.1379, 0.6326, 0.8552], ["H", 0.0521, 0.1298, 0.8919]]}, "structure_after_r2scan": {"lattice_angstrom": [[11.424, 0.0, 0.0], [-5.712, 9.894, 0.0], [0.0, 0.0, 22.739]], "sites_fractional": [["W", 0.1339, 0.6713, 0.0661], ["Se", 0.8007, 0.3378, 0.9937], ["Se", 0.8039, 0.338, 0.138], ["W", 0.3007, 0.0057, 0.0652], ["Se", 0.9668, 0.6713, 0.9928], ["Se", 0.9678, 0.6716, 0.1402], ["W", 0.1337, 0.1699, 0.066], ["Se", 0.7998, 0.8374, 0.9931], ["Se", 0.8003, 0.8379, 0.1403], ["W", 0.2997, 0.5038, 0.0658], ["Se", 0.9663, 0.17, 0.9926], ["Se", 0.9679, 0.1714, 0.1392], ["W", 0.4675, 0.8383, 0.0657], ["Se", 0.1343, 0.5057, 0.9922], ["Se", 0.1341, 0.5045, 0.1396], ["W", 0.4666, 0.3366, 0.0664], ["Se", 0.1328, 0.0035, 0.992], ["Se", 0.1344, 0.0043, 0.1396], ["W", 0.6331, 0.6711, 0.0671], ["Se", 0.3003, 0.3367, 0.9927], ["Se", 0.2998, 0.3372, 0.1396], ["W", 0.7998, 0.004, 0.0664], ["Se", 0.4667, 0.6712, 0.9932], ["Se", 0.4647, 0.67, 0.1394], ["W", 0.6331, 0.171, 0.0663], ["Se", 0.3005, 0.838, 0.992], ["Se", 0.3016, 0.8399, 0.1385], ["W", 0.801, 0.505, 0.0666], ["Se", 0.468, 0.172, 0.9918], ["Se", 0.4661, 0.17, 0.1397], ["W", 0.9671, 0.8378, 0.0665], ["Se", 0.6335, 0.5045, 0.9941], ["Se", 0.633, 0.5034, 0.1403], ["W", 0.9693, 0.3385, 0.0654], ["Se", 0.634, 0.0052, 0.9923], ["Se", 0.6328, 0.0043, 0.1399], ["O", 0.9498, 0.3631, 0.8771], ["Sc", 0.0002, 0.8841, 0.3667], ["O", 0.5328, 0.8325, 0.8413], ["O", 0.2958, 0.396, 0.4544], ["Sc", 0.0206, 0.1737, 0.5564], ["O", 0.6035, 0.739, 0.7513], ["Sc", 0.0834, 0.2502, 0.7001], ["Sc", 0.4804, 0.0713, 0.6635], ["O", 0.2278, 0.7192, 0.2718], ["O", 0.4479, 0.5624, 0.6734], ["Sc", 0.7946, 0.141, 0.4657], ["Sc", 0.0068, 0.6913, 0.6354], ["Sc", 0.3201, 0.7644, 0.5579], ["Sc", 0.7467, 0.7651, 0.4455], ["O", 0.9639, 0.2429, 0.6292], ["O", 0.1793, 0.4281, 0.5555], ["Ta", 0.8883, 0.8869, 0.6427], ["Sc", 0.775, 0.1011, 0.6635], ["Sc", 0.6194, 0.3372, 0.453], ["O", 0.003, 0.2369, 0.4754], ["Sc", 0.7535, 0.2876, 0.5681], ["Sc", 0.2676, 0.3312, 0.8169], ["O", 0.9465, 0.4601, 0.3166], ["O", 0.9539, 0.8514, 0.4495], ["O", 0.4451, 0.4815, 0.7839], ["Sc", 0.3538, 0.0906, 0.3887], ["O", 0.3355, 0.7058, 0.7355], ["O", 0.0133, 0.7228, 0.3446], ["O", 0.7829, 0.5612, 0.4323], ["O", 0.6558, 0.7034, 0.5282], ["O", 0.8946, 0.1545, 0.7355], ["O", 0.1718, 0.9386, 0.8093], ["Sc", 0.4468, 0.5806, 0.5019], ["Sc", 0.9077, 0.6704, 0.775], ["Sc", 0.8369, 0.5402, 0.345], ["O", 0.559, 0.7449, 0.2664], ["O", 0.7871, 0.1064, 0.5551], ["Sc", 0.7146, 0.3669, 0.7001], ["O", 0.3803, 0.1252, 0.5978], ["O", 0.0056, 0.0164, 0.6987], ["O", 0.2209, 0.1819, 0.7501], ["Sc", 0.4347, 0.0401, 0.5074], ["O", 0.1466, 0.1204, 0.5098], ["Ta", 0.6043, 0.0137, 0.806], ["O", 0.4041, 0.9644, 0.4228], ["Sc", 0.7134, 0.8184, 0.8241], ["O", 0.7766, 0.014, 0.8361], ["Sc", 0.6414, 0.1619, 0.3219], ["O", 0.3016, 0.9917, 0.71], ["O", 0.0549, 0.5968, 0.4416], ["O", 0.6525, 0.1959, 0.4911], ["O", 0.6212, 0.4517, 0.6548], ["N", 0.7148, 0.9343, 0.4466], ["O", 0.3104, 0.4992, 0.8701], ["N", 0.6804, 0.205, 0.6455], ["O", 0.8841, 0.8263, 0.7973], ["Sc", 0.5971, 0.5643, 0.7187], ["Sc", 0.1279, 0.6161, 0.3512], ["Sc", 0.339, 0.2415, 0.541], ["Sc", 0.5456, 0.3495, 0.2964], ["O", 0.3224, 0.65, 0.4745], ["Sc", 0.0414, 0.4528, 0.6072], ["O", 0.1167, 0.3628, 0.7777], ["O", 0.1453, 0.6529, 0.6019], ["O", 0.413, 0.6577, 0.5841], ["O", 0.7891, 0.1941, 0.3825], ["O", 0.3927, 0.2685, 0.849], ["O", 0.8966, 0.4344, 0.7603], ["Sc", 0.0705, 0.904, 0.5244], ["O", 0.7085, 0.5124, 0.7757], ["Sc", 0.3423, 0.5123, 0.3795], ["Sc", 0.9209, 0.2109, 0.8187], ["Sc", 0.2526, 0.837, 0.7696], ["N", 0.1356, 0.4317, 0.3776], ["N", 0.423, 0.2066, 0.4662], ["O", 0.4518, 0.1439, 0.313], ["Sc", 0.1334, 0.1995, 0.4251], ["Sc", 0.0545, 0.0057, 0.7895], ["Sc", 0.6146, 0.6494, 0.3181], ["O", 0.908, 0.9546, 0.5627], ["O", 0.5967, 0.9844, 0.7254], ["O", 0.5282, 0.2242, 0.7336], ["N", 0.8206, 0.7056, 0.6639], ["O", 0.8054, 0.1394, 0.2784], ["Sc", 0.1164, 0.5351, 0.7466], ["Sc", 0.4796, 0.8409, 0.4254], ["Ta", 0.3134, 0.4536, 0.6177], ["O", 0.9372, 0.6045, 0.8504], ["Sc", 0.4363, 0.8045, 0.2881], ["O", 0.505, 0.9004, 0.5143], ["O", 0.7148, 0.4357, 0.5316], ["O", 0.725, 0.2041, 0.8164], ["O", 0.6634, 0.2859, 0.2496], ["N", 0.428, 0.4448, 0.3147], ["O", 0.5734, 0.9552, 0.3389], ["O", 0.7046, 0.5471, 0.292], ["Sc", 0.5671, 0.4449, 0.845], ["O", 0.6175, 0.6415, 0.8736], ["O", 0.243, 0.8921, 0.5243], ["O", 0.656, 0.3395, 0.3659], ["O", 0.2036, 0.6555, 0.8232], ["O", 0.0745, 0.9044, 0.6199], ["O", 0.446, 0.4442, 0.5616], ["Sc", 0.1279, 0.4616, 0.4695], ["Sc", 0.4134, 0.6504, 0.8048], ["N", 0.2197, 0.2552, 0.6255], ["O", 0.0692, 0.1527, 0.851], ["Sc", 0.6994, 0.5718, 0.5858], ["O", 0.1728, 0.4605, 0.6727], ["Ta", 0.9056, 0.5639, 0.4922], ["Sc", 0.6749, 0.9006, 0.5454], ["O", 0.9755, 0.1181, 0.3631], ["O", 0.1704, 0.0586, 0.3827], ["O", 0.0729, 0.699, 0.726], ["Sc", 0.9648, 0.2942, 0.3364], ["O", 0.8862, 0.4758, 0.6374], ["O", 0.4402, 0.8894, 0.6282], ["N", 0.9265, 0.6907, 0.5478], ["O", 0.7153, 0.8954, 0.6405], ["O", 0.4313, 0.9949, 0.8163], ["O", 0.3532, 0.6987, 0.3594], ["O", 0.679, 0.3795, 0.8836], ["O", 0.9387, 0.4174, 0.5239], ["Ta", 0.836, 0.4146, 0.8432], ["Sc", 0.4929, 0.7716, 0.6748], ["Sc", 0.7745, 0.99, 0.3541], ["Sc", 0.2181, 0.079, 0.6605], ["O", 0.7932, 0.8175, 0.3532], ["Sc", 0.3733, 0.1321, 0.7867], ["O", 0.5453, 0.6394, 0.4133], ["H", 0.1724, 0.7337, 0.2443], ["H", 0.3665, 0.4269, 0.2788], ["H", 0.7567, 0.3517, 0.2418], ["H", 0.8036, 0.12, 0.2372], ["H", 0.5684, 0.6464, 0.9074], ["H", 0.2338, 0.5001, 0.8876], ["H", 0.1407, 0.6349, 0.8555], ["H", 0.0558, 0.1269, 0.8921]]}, "definitions": "The barrier for holes is the channel's valence edge less the insulator's, and that for electrons is the insulator's conduction edge less the channel's. By our own rule, the glass's valence edge passes over one filled level for every 20 anions, which in oxides usually puts it 0.2 to 0.7 eV under the highest, and with nitrogen can put it further. Its conduction edge passes over up to as many empty levels that are spread over fewer than ten atoms.", "run_times": ["r²SCAN and HSE06 on the channel in our DFT code, 2 runs (3 to 12 atoms): 24 to 45 s each on 16 vCPUs (AMD EPYC, Intel Xeon).", "melt, quench and vibrations of the glass with PET-MAD, 6 runs (106 atoms): 2,129 to 2,845 s each on 4 vCPUs (AMD EPYC).", "r²SCAN relaxation of the glass in our DFT code, 6 runs (106 atoms): 129 to 452 s each on 16 vCPUs (AMD EPYC).", "levels of the glass in our DFT code, once with HSE06 and twice with dielectric-dependent PBE0, 6 runs (106 atoms): 219 to 296 s each on 16 vCPUs (AMD EPYC).", "melt and quench of the film with PET-MAD, 16 runs (138 atoms): 1,621 to 3,573 s each on 4 vCPUs (AMD EPYC).", "relaxation of the sheet on the film with PET-MAD and D3, 16 runs (174 atoms): 411 to 830 s each on 4 vCPUs (AMD EPYC).", "r²SCAN+rVV10 relaxation of the stack in our DFT code, 16 runs (174 atoms): 95 to 420 s each on 16 vCPUs (AMD EPYC, Intel Xeon)."]}